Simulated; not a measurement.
{"formula": "NaGaO2", "space_group": "R-3m", "property": "infrared spectrum", "method": {"name": "r²SCAN, from the harmonic vibrations at Γ and the Born charges", "program": "dft", "known_error": "In our tests of r²SCAN on 200 measured infrared and Raman lines of 41 crystals, half of the frequencies were within 1.6% and nine in ten within 7%, soft ones worst, but no intensity was compared with a measurement."}, "notes": ["By symmetry, the optical modes are A1g + Eg, seen in Raman spectra alone; and 2A2u + 2Eu, seen in infrared spectra alone.", "Only a few kinds of bond are examined in naming a mode's motion, so it may also stretch others.", "The lines are at their harmonic, transverse frequencies. Stability away from Γ wasn't calculated. Intensities are areas, averaged over directions and for a mole of the formula as it's written. A relative one has the largest as 100, and is null where symmetry forbids the line. Brackets give the direction of the field that is absorbed. Only the main shares of the kinetic energy are given.", "The remaining notes are on the crystal's structure and ground state.", "The gap in r²SCAN is typically 20 to 30% too narrow, by our tests."], "values": {"infrared_active_lines": 4, "strongest_line_cm-1": 338, "its_intensity_km_per_mol": 1562, "total_intensity_km_per_mol": 2003, "highest_polar_longitudinal_frequency_cm-1": 631, "lines": [{"frequency_cm-1": 178, "symmetry": "Eu (⊥ c)", "relative_intensity": 0, "raman_active": false, "kinetic_energy": "Na 76%, Ga 24%"}, {"frequency_cm-1": 307, "symmetry": "A2u (∥ c)", "relative_intensity": 10, "raman_active": false, "kinetic_energy": "Na 79%"}, {"frequency_cm-1": 338, "symmetry": "Eu (⊥ c)", "relative_intensity": 100, "raman_active": false, "kinetic_energy": "O 74%, Ga 20%", "motion": "stretches Ga–O"}, {"frequency_cm-1": 358, "symmetry": "Eg", "relative_intensity": null, "raman_active": true, "kinetic_energy": "O 100%", "motion": "stretches Ga–O"}, {"frequency_cm-1": 492, "symmetry": "A2u (∥ c)", "relative_intensity": 18, "raman_active": false, "kinetic_energy": "O 61%, Ga 37%", "motion": "stretches Ga–O"}, {"frequency_cm-1": 580, "symmetry": "A1g", "relative_intensity": null, "raman_active": true, "kinetic_energy": "O 100%"}]}, "structure": {"cell": {"a": 2.977, "c": 15.946}, "sites": [["Na", "3a", 0, 0, 0], ["Ga", "3b", 0, 0, 0.5], ["O", "6c", 0, 0, 0.2328]], "relaxed_in": "r²SCAN", "starting_structure": "a calculated one from the Materials Cloud three-dimensional crystals database, as copied in the data set Massive Atomic Diversity"}, "ground_state": {"method": "r²SCAN", "program": "dft", "energy_above_hull_meV_per_atom": 16, "magnetic_order": "none"}, "notes_on_the_results": {"notes": ["The Born charges, as means over directions and each element's atoms, are 1.07 for Na, 2.91 for Ga and −1.99 for O. A line's dipole needn't follow from the mean Born charges, since their principal values run from 1.90 to 3.41 for Ga.", "The remaining notes are on the crystal's structure and ground state.", "The crystal lies 16 meV per atom above another structure of this formula, a measured one (COD 1535667) in space group Pna2_1."]}, "run_times": {"this_property": ["r²SCAN DFPT Γ-point phonons, permittivity and Born charges with their ground state (4 atoms, 256 k-points, further k-points of its own for the field's response): 21 s on 4 vCPUs (Intel Xeon)."]}}